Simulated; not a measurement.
{"material": "amorphous Zn₆₅Ge₂₃Ga₁₂ oxide", "family": "amorphous oxide semiconductors", "design": {"base": "Zn", "second": "Ge", "second_percent": 23, "third": "Ga", "third_percent": 12, "fourth": null, "fourth_percent": 0}, "nominal_atomic_percent": {"Ga": 5.24, "Ge": 10.04, "O": 56.33, "Zn": 28.38}, "method": "One cell of this glass, which learned potentials quenched from the melt and DFT then relaxed. One cell's values scatter about the glass's. Springs kept the hot anions from pairing. So fast a quench leaves more disorder than a real glass has, and the composition may really crystallise or unmix. VASP then calculated the cells in r²SCAN+rVV10 at one k-point, without spin. A cell counts as relaxed if no force is over 0.15 eV/Å. A learned potential proposes how the ions follow a strain or a field, and directions in which it slides are pinned. That can leave one cell's modulus a fifth too high. The moduli are Voigt's averages, an upper bound. Neighbours are counted within 1.32 times the cation's usual distance to its three nearest anions, and their means are over the cations. The mean bond length averages each kind of bond's median. The formation energy is from the elements' crystals and molecules, whose runs had their own cutoff and k-meshes, with no correction. The electrons' responses are plain r²SCAN's. ε∞ is from our DFT code, by perturbation theory on a 3×3×3 mesh, with the cells as VASP had relaxed them. The ions' part of κ is VASP's, with Born charges from a finite field at one k-point. The spectrum is VASP's, of independent electrons on a 3×3×3 mesh, with the empty bands raised by HSE06's shift. Tauc's line is fitted where α is 30,000 to 200,000 per cm, and no gap is given where it ends well below the cells' lowest transitions. The index is at 633 nm, from our DFT code's ε∞, with that spectrum's dispersion.", "check_against_measurements": {"summary": "Against measurements on dense films and bulk glasses of oxides and oxynitrides, this method's mean error, and its root-mean-square error in a change, were: density 1% low and 5% (45 cases); Young's modulus 18% low and 21% (29 cases); index 1% high and 3% (34 cases); dielectric constant κ 3% low and 37% (76 cases); Tauc gap 13% low and 23% (31 cases, and 1 with no value). Over amorphous materials of all sorts, they were 1% high and 2% for 50 bond lengths, and 1% high and 13% for 53 coordination numbers. No formation energy or thermal conductivity was compared. Those cases had ε∞ from VASP's finite field at one k-point, so the index and κ with our DFT code's ε∞ haven't been compared with measurements.", "properties": {"density": {"bar": "met", "least_change_taken_as_resolved": "12%"}, "Young's modulus": {"bar": "missed, with an error in a change of 21% (23% among films), against a bar of 11% and 64% for predicting no change", "least_change_taken_as_resolved": "26%"}, "refractive index": {"bar": "missed, with an error in a change of 4.1% among films, against a bar of 3.5% and 19% for predicting no change", "least_change_taken_as_resolved": "7%"}, "dielectric constant κ": {"bar": "missed, with an error in a change of 37% (45% among films), against a bar of 15% and 90% for predicting no change", "least_change_taken_as_resolved": "57%"}, "mean bond length": {"bar": "missed, with an error in a change of 2.7% among films, against a bar of 2% and 22% for predicting no change", "least_change_taken_as_resolved": "4%"}, "mean coordination number": {"bar": "missed, with an error in a change of 13% (15% among films), against a bar of 10% and 69% for predicting no change", "least_change_taken_as_resolved": "17%"}}}, "atoms_in_the_cell": {"Ga": 4, "Ge": 11, "O": 57, "Zn": 29}, "density_g_per_cm3": 5.076, "youngs_modulus_gpa": 76.617, "mean_coordination": 4.227, "mean_bond_length_angstrom": 1.924, "formation_energy_ev_per_atom": -1.665, "static_dielectric_constant": 10.509, "refractive_index": 1.956, "bulk_modulus_gpa": 73.711, "shear_modulus_gpa": 28.874, "electronic_dielectric_constant": 3.671, "hse06_gap_between_levels_at_gamma_ev": 2.655, "failures": [], "structure_from_the_learned_potential": {"cubic_cell_side_angstrom": 10.901, "positions_angstrom": {"Ga": [[10.708, 7.307, 10.476], [6.452, 2.855, 8.67], [1.908, 2.903, 6.729], [2.549, 8.932, 1.757]], "Ge": [[1.08, 0.354, 0.376], [9.643, 8.752, 6.137], [0.319, 5.051, 2.026], [6.409, 2.594, 2.623], [8.993, 4.504, 9.567], [6.452, 10.391, 1.49], [7.406, 10.844, 9.177], [3.557, 3.613, 9.466], [1.522, 2.037, 3.18], [1.577, 5.672, 5.044], [3.866, 0.188, 6.612]], "O": [[3.22, 2.586, 3.261], [5.482, 0.016, 5.754], [4.872, 10.516, 0.605], [7.373, 3.868, 9.946], [9.377, 4.237, 7.887], [6.001, 9.008, 2.61], [3.523, 2.239, 10.515], [2.196, 4.018, 5.29], [8.767, 7.318, 2.871], [9.139, 6.241, 9.994], [1.281, 6.587, 9.767], [5.478, 3.6, 1.597], [5.161, 8.159, 5.553], [3.888, 10.547, 8.222], [5.046, 4.821, 5.755], [5.838, 0.908, 2.518], [10.101, 9.024, 10.263], [8.144, 2.578, 2.479], [1.065, 0.89, 4.405], [7.139, 2.686, 6.999], [2.817, 9.875, 5.838], [7.186, 9.351, 8.263], [8.94, 1.639, 5.344], [6.534, 6.084, 8.447], [0.428, 5.734, 3.701], [9.511, 4.704, 1.696], [0.926, 0.788, 9.571], [5.997, 6.132, 3.298], [10.139, 3.399, 10.337], [3.395, 1.874, 6.294], [10.369, 0.737, 0.974], [3.503, 7.424, 1.425], [6.11, 1.127, 9.182], [3.389, 6.716, 7.67], [7.49, 10.283, 10.837], [3.984, 5.01, 10.458], [6.113, 2.75, 4.38], [0.134, 3.11, 2.944], [4.848, 3.662, 8.301], [3.343, 10.029, 3.099], [0.916, 9.149, 2.584], [8.858, 0.824, 8.714], [8.111, 9.28, 5.373], [10.383, 10.109, 6.988], [1.99, 1.314, 1.594], [8.117, 10.365, 2.293], [6.734, 6.756, 0.501], [0.296, 2.156, 7.11], [9.157, 7.403, 7.173], [1.869, 4.578, 1.328], [2.062, 3.764, 8.46], [10.872, 8.441, 4.958], [0.609, 5.824, 6.494], [2.814, 6.849, 4.778], [8.566, 4.736, 5.027], [0.211, 6.757, 1.308], [2.13, 9.887, 0.218]], "Zn": [[7.797, 7.463, 8.656], [4.261, 0.427, 9.883], [4.803, 9.456, 4.155], [9.253, 3.075, 4.034], [1.564, 9.82, 4.289], [0.421, 2.564, 9.096], [6.826, 4.153, 5.722], [3.32, 8.122, 6.464], [10.454, 10.433, 8.88], [10.678, 7.714, 3.113], [4.728, 6.405, 4.639], [4.956, 5.702, 7.496], [10.623, 0.724, 5.786], [9.083, 2.331, 7.269], [1.702, 6.001, 8.067], [7.844, 8.903, 3.496], [7.77, 5.961, 3.794], [6.98, 1.28, 5.479], [3.885, 0.65, 2.008], [3.573, 3.538, 1.429], [6.463, 9.2, 6.486], [5.956, 5.499, 10.24], [9.604, 2.595, 1.183], [9.305, 10.01, 0.851], [2.553, 6.226, 0.284], [5.408, 7.238, 1.795], [4.162, 3.25, 4.899], [8.389, 6.243, 1.198], [9.573, 5.611, 6.511]]}}, "structure_relaxed_by_dft": {"cubic_cell_side_angstrom": 10.833, "positions_angstrom": {"Ga": [[10.647, 7.287, 10.395], [6.403, 2.799, 8.642], [1.874, 2.885, 6.65], [2.54, 8.918, 1.694]], "Ge": [[1.088, 0.391, 0.35], [9.613, 8.697, 6.12], [0.272, 5.005, 2.019], [6.379, 2.589, 2.589], [8.922, 4.492, 9.512], [6.433, 10.311, 1.517], [7.336, 10.765, 9.167], [3.516, 3.553, 9.401], [1.535, 2.077, 3.177], [1.565, 5.653, 4.981], [3.832, 0.167, 6.57]], "O": [[3.256, 2.569, 3.23], [5.441, 10.821, 5.698], [4.844, 10.383, 0.64], [7.334, 3.802, 9.938], [9.309, 4.203, 7.838], [5.974, 8.927, 2.639], [3.461, 2.175, 10.443], [2.155, 3.975, 5.187], [8.703, 7.307, 2.83], [9.071, 6.236, 9.924], [1.279, 6.557, 9.683], [5.475, 3.569, 1.511], [5.142, 8.079, 5.532], [3.905, 10.385, 8.157], [5.019, 4.801, 5.723], [5.801, 0.902, 2.517], [10.051, 9.003, 10.232], [8.111, 2.525, 2.456], [1.086, 0.925, 4.402], [7.074, 2.626, 6.96], [2.766, 9.808, 5.79], [7.133, 9.26, 8.265], [8.88, 1.586, 5.295], [6.566, 5.956, 8.379], [0.384, 5.738, 3.674], [9.376, 4.711, 1.705], [0.948, 0.824, 9.474], [5.977, 6.03, 3.211], [10.118, 3.448, 10.297], [3.385, 1.865, 6.279], [10.299, 0.775, 0.927], [3.456, 7.372, 1.43], [6.017, 1.091, 9.185], [3.389, 6.681, 7.647], [7.481, 10.214, 10.823], [3.94, 4.942, 10.421], [6.096, 2.748, 4.347], [0.127, 3.132, 2.931], [4.815, 3.635, 8.247], [3.296, 9.967, 3.086], [0.846, 9.196, 2.438], [8.779, 0.829, 8.68], [8.069, 9.249, 5.402], [10.369, 10.037, 6.976], [1.973, 1.314, 1.605], [8.089, 10.32, 2.359], [6.662, 6.792, 0.406], [0.26, 2.153, 7.049], [9.129, 7.357, 7.161], [1.834, 4.53, 1.329], [2.037, 3.756, 8.382], [10.825, 8.427, 4.893], [0.615, 5.797, 6.444], [2.814, 6.821, 4.716], [8.527, 4.691, 4.997], [0.223, 6.714, 1.288], [2.201, 9.894, 0.139]], "Zn": [[7.744, 7.405, 8.676], [4.13, 0.298, 9.862], [4.761, 9.405, 4.15], [9.212, 3.031, 4.015], [1.527, 9.777, 4.214], [0.403, 2.589, 9.024], [6.799, 4.123, 5.722], [3.289, 8.065, 6.42], [10.379, 10.398, 8.855], [10.61, 7.715, 3.039], [4.737, 6.36, 4.578], [4.947, 5.673, 7.469], [10.557, 0.689, 5.747], [9.014, 2.298, 7.213], [1.707, 5.939, 8.006], [7.783, 8.848, 3.548], [7.765, 5.874, 3.705], [6.936, 1.238, 5.42], [3.87, 0.673, 2.013], [3.564, 3.547, 1.403], [6.414, 9.11, 6.498], [5.905, 5.414, 10.19], [9.498, 2.587, 1.13], [9.302, 9.939, 0.952], [2.505, 6.178, 0.291], [5.363, 7.205, 1.76], [4.165, 3.231, 4.877], [8.306, 6.28, 1.151], [9.514, 5.574, 6.467]]}}, "run_times": ["r²SCAN response to a field in our DFT code, 4 runs (101 to 103 atoms): 28 to 30 s each on one H100."]}